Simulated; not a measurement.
{"material": "amorphous Ta₀.₆Ga₀.₄O₂.₁ on 4H-SiC", "family": "amorphous insulators on GaN and silicon carbide", "design": {"channel": "4H-SiC", "host": "Ta", "guest": "Ga", "share": 0.4, "nitrogen": 0}, "what": "one cell of amorphous Ta₀.₆Ga₀.₄O₂.₁", "formula": "Ga14Ta20O71", "method": "Quenched from the melt with the learned potential PET-MAD, which also gave the vibrations, and relaxed with its cell in r²SCAN (our DFT code). The gap with vibrations is from one snapshot, so its difference from the gap at rest is noisy. A gap is at Γ. It passes over one filled level for every 20 anions, and up to as many empty ones that are spread over fewer than ten atoms. The optical permittivity is from r²SCAN in VASP.", "check_against_measurements": {"summary": "Barriers for holes were compared with 18 photoemission values from three groups, mostly of simple oxides on GaN. A change of insulator within one group's values was 0.63 eV off, against 1.03 eV for predicting no change, but among the metal oxides alone it was hardly better than predicting no change. Barriers for electrons failed the same check (1.6 eV off, no better than no change), and oxynitrides, the interface's own dipole and the other properties are unchecked.", "properties": {"barrier for holes": {"bar": "missed, with an error in a change of 0.63 eV, where 0.5 was allowed and predicting no change gives 1.03", "least_change_taken_as_resolved": "0.65 eV"}}, "failed": {"barrier for electrons": "an error in a change of 1.63 eV, against a bar of 0.50 and 1.60 for predicting no change"}}, "known_limit": "Against 12 measured cases on GaN and SiC, ten of this method's conduction edges were within about 0.8 eV, as often high as low. MgO's was about 3 eV too low, and that of an oxide of Al and Ti 1.5 eV too high. So a change in the barrier for electrons between insulators was no better than predicting none.", "caveats": ["By our own rule, a cell is partly crystallised if its cations' strongest Bragg peak is over half a perfect crystal's. Glassy ones have 0.15 to 0.4 of it, and some lie between.", "The hybrid's gaps of these glasses can miss those of real films by about 2 eV either way. Silica's is 9.9 eV against a measured 8.9 (Afanas'ev and Stesmans, 2000), and MgO's barriers on GaN are 2.3 eV for holes and 0.1 for electrons, against a measured 1.2 and 2.8 (Supardan and colleagues, 2019)."], "quench_ps": 13.8, "partly_crystallised": false, "density_g_cm3": 5.651, "optical_permittivity_zz": 3.272, "gap_ev": {"r2scan": 3.931, "hse06": 5.044, "dielectric_dependent_pbe0": 6.344, "dielectric_dependent_pbe0_with_vibrations": 6.209}, "cations": {"Ga": {"anions_around": 4.286, "median_bond_angstrom": 1.865}, "Ta": {"anions_around": 5.45, "median_bond_angstrom": 1.951}}, "largest_force_left_ev_angstrom": 0.055, "structure_from_learned_potential": {"lattice_angstrom": [[11.893, 0.0, 0.0], [0.0, 11.893, 0.0], [0.0, 0.0, 11.893]], "sites_fractional": [["O", 0.5282, 0.0427, 0.5627], ["O", 0.4421, 0.1765, 0.1393], ["O", 0.6565, 0.5696, 0.624], ["O", 0.2356, 0.2102, 0.4864], ["O", 0.8039, 0.6445, 0.4696], ["O", 0.7435, 0.7864, 0.6374], ["O", 0.9416, 0.0956, 0.9028], ["O", 0.1052, 0.789, 0.1891], ["Ta", 0.9723, 0.7916, 0.1082], ["O", 0.4064, 0.6936, 0.2575], ["Ta", 0.3888, 0.7146, 0.8962], ["O", 0.4313, 0.0737, 0.3809], ["O", 0.6958, 0.7834, 0.8665], ["Ta", 0.3623, 0.6075, 0.1403], ["Ta", 0.5865, 0.4164, 0.2077], ["O", 0.5723, 0.8667, 0.2977], ["Ga", 0.4, 0.0478, 0.0502], ["O", 0.3056, 0.4504, 0.3899], ["O", 0.485, 0.8391, 0.928], ["O", 0.6797, 0.8056, 0.0964], ["Ga", 0.2027, 0.3419, 0.3929], ["Ga", 0.0473, 0.9056, 0.6254], ["Ta", 0.385, 0.1557, 0.5308], ["O", 0.8997, 0.934, 0.116], ["O", 0.8501, 0.2711, 0.296], ["O", 0.3671, 0.7387, 0.6317], ["Ta", 0.1068, 0.4049, 0.6627], ["O", 0.5644, 0.3231, 0.0663], ["O", 0.4015, 0.2188, 0.6732], ["O", 0.9899, 0.8995, 0.7721], ["Ga", 0.9982, 0.2575, 0.2495], ["O", 0.0883, 0.3678, 0.4993], ["O", 0.4625, 0.2751, 0.4657], ["O", 0.858, 0.5115, 0.9774], ["Ta", 0.9614, 0.5697, 0.8776], ["O", 0.5342, 0.6614, 0.78], ["Ga", 0.0881, 0.8167, 0.8675], ["O", 0.0814, 0.5028, 0.9787], ["O", 0.9474, 0.8486, 0.5246], ["Ga", 0.657, 0.973, 0.6368], ["O", 0.4369, 0.4619, 0.618], ["O", 0.999, 0.4648, 0.7624], ["O", 0.1632, 0.81, 0.6214], ["Ta", 0.6078, 0.1623, 0.1406], ["Ta", 0.0495, 0.1884, 0.5249], ["Ga", 0.3868, 0.3592, 0.7291], ["Ga", 0.4704, 0.6109, 0.6465], ["O", 0.29, 0.7242, 0.0394], ["O", 0.7661, 0.9757, 0.9356], ["O", 0.4356, 0.3681, 0.8753], ["Ta", 0.134, 0.4344, 0.1107], ["O", 0.0938, 0.8888, 0.0015], ["Ta", 0.8114, 0.8061, 0.4773], ["Ta", 0.4168, 0.8945, 0.6096], ["O", 0.8335, 0.6154, 0.7838], ["O", 0.8209, 0.832, 0.3219], ["O", 0.6912, 0.9192, 0.4885], ["O", 0.0655, 0.0453, 0.5765], ["O", 0.5142, 0.6356, 0.4919], ["O", 0.6345, 0.0568, 0.248], ["O", 0.9683, 0.7229, 0.9614], ["O", 0.1646, 0.5602, 0.6123], ["Ta", 0.7698, 0.2579, 0.426], ["Ga", 0.4337, 0.4242, 0.4611], ["O", 0.3171, 0.9535, 0.1257], ["O", 0.0835, 0.674, 0.7966], ["O", 0.1424, 0.3308, 0.2481], ["O", 0.6419, 0.666, 0.3287], ["O", 0.9846, 0.1697, 0.1226], ["O", 0.3291, 0.6039, 0.7912], ["Ga", 0.6969, 0.7877, 0.2456], ["Ta", 0.5692, 0.0063, 0.3928], ["O", 0.0573, 0.2555, 0.6754], ["O", 0.2126, 0.5542, 0.1709], ["O", 0.4529, 0.6129, 0.0053], ["O", 0.5415, 0.8929, 0.7074], ["O", 0.2564, 0.8006, 0.8374], ["O", 0.8863, 0.2205, 0.5223], ["Ta", 0.213, 0.681, 0.696], ["O", 0.2363, 0.3841, 0.7401], ["O", 0.4355, 0.465, 0.1631], ["Ta", 0.4025, 0.2953, 0.0075], ["O", 0.2568, 0.3508, 0.0461], ["Ta", 0.6995, 0.6837, 0.7437], ["O", 0.4582, 0.8646, 0.4617], ["O", 0.6755, 0.1348, 0.4364], ["O", 0.7507, 0.1633, 0.0673], ["O", 0.3673, 0.1577, 0.9434], ["O", 0.6315, 0.2757, 0.2638], ["Ta", 0.6366, 0.8864, 0.9737], ["Ga", 0.5007, 0.7406, 0.3712], ["Ta", 0.8858, 0.08, 0.0456], ["Ga", 0.2139, 0.8533, 0.093], ["O", 0.5589, 0.0271, 0.0315], ["Ga", 0.8614, 0.5201, 0.1298], ["O", 0.8903, 0.6694, 0.1668], ["O", 0.7799, 0.0329, 0.6943], ["O", 0.0453, 0.1723, 0.3687], ["O", 0.5531, 0.4681, 0.3605], ["O", 0.3159, 0.0103, 0.6051], ["Ga", 0.8673, 0.9958, 0.809], ["O", 0.9777, 0.4229, 0.1657], ["Ta", 0.6686, 0.5594, 0.4634], ["O", 0.7299, 0.4103, 0.4657], ["O", 0.7171, 0.4909, 0.1784]]}, "structure_after_r2scan": {"lattice_angstrom": [[11.501, 0.22, 0.086], [0.22, 12.131, -0.13], [0.086, -0.13, 12.077]], "sites_fractional": [["O", 0.5471, 0.0624, 0.5562], ["O", 0.4397, 0.1777, 0.1379], ["O", 0.6564, 0.5742, 0.6204], ["O", 0.2383, 0.2145, 0.4856], ["O", 0.8103, 0.6488, 0.4722], ["O", 0.739, 0.7856, 0.6407], ["O", 0.9316, 0.0912, 0.8967], ["O", 0.1028, 0.7961, 0.1904], ["Ta", 0.9656, 0.8023, 0.1155], ["O", 0.4167, 0.7035, 0.2464], ["Ta", 0.3903, 0.7151, 0.894], ["O", 0.4465, 0.0655, 0.3812], ["O", 0.6893, 0.7844, 0.8664], ["Ta", 0.3636, 0.6187, 0.1356], ["Ta", 0.5852, 0.4163, 0.2082], ["O", 0.5895, 0.8635, 0.3303], ["Ga", 0.3958, 0.0555, 0.0473], ["O", 0.3035, 0.4487, 0.3929], ["O", 0.4798, 0.84, 0.931], ["O", 0.6587, 0.8113, 0.1112], ["Ga", 0.1994, 0.345, 0.3937], ["Ga", 0.0525, 0.9082, 0.6349], ["Ta", 0.3992, 0.1513, 0.5297], ["O", 0.8978, 0.9438, 0.1376], ["O", 0.874, 0.2712, 0.2841], ["O", 0.3561, 0.7014, 0.626], ["Ta", 0.1016, 0.4005, 0.6589], ["O", 0.5636, 0.32, 0.0683], ["O", 0.4114, 0.2188, 0.6685], ["O", 0.9861, 0.8984, 0.7755], ["Ga", 0.0246, 0.2247, 0.2477], ["O", 0.0799, 0.368, 0.4981], ["O", 0.4674, 0.2696, 0.4577], ["O", 0.8515, 0.53, 0.9792], ["Ta", 0.9669, 0.5712, 0.8821], ["O", 0.5248, 0.6622, 0.779], ["Ga", 0.0815, 0.8161, 0.8749], ["O", 0.0865, 0.5034, 0.9796], ["O", 0.9641, 0.8341, 0.5373], ["Ga", 0.6289, 0.9596, 0.6426], ["O", 0.4466, 0.4572, 0.6138], ["O", 0.998, 0.46, 0.7706], ["O", 0.1875, 0.8233, 0.6343], ["Ta", 0.6089, 0.1611, 0.1436], ["Ta", 0.0651, 0.1808, 0.5224], ["Ga", 0.3964, 0.3581, 0.7236], ["Ga", 0.4843, 0.6039, 0.6363], ["O", 0.2873, 0.7341, 0.04], ["O", 0.7819, 0.9521, 0.9579], ["O", 0.4384, 0.3644, 0.8693], ["Ta", 0.1312, 0.4469, 0.1186], ["O", 0.0797, 0.899, 0.005], ["Ta", 0.8211, 0.8068, 0.4879], ["Ta", 0.3548, 0.8698, 0.5911], ["O", 0.8347, 0.617, 0.7853], ["O", 0.8306, 0.8326, 0.3366], ["O", 0.7051, 0.9281, 0.503], ["O", 0.0592, 0.0425, 0.5792], ["O", 0.521, 0.6416, 0.4846], ["O", 0.6417, 0.0505, 0.2401], ["O", 0.9749, 0.7228, 0.9749], ["O", 0.1509, 0.5571, 0.6166], ["Ta", 0.786, 0.2659, 0.4101], ["Ga", 0.4367, 0.4157, 0.4597], ["O", 0.3064, 0.9678, 0.1194], ["O", 0.0682, 0.6803, 0.7943], ["O", 0.1383, 0.3316, 0.2474], ["O", 0.6506, 0.6575, 0.3221], ["O", 0.0048, 0.1581, 0.1133], ["O", 0.3102, 0.5964, 0.8054], ["Ga", 0.7145, 0.7762, 0.2501], ["Ta", 0.5973, 0.016, 0.3944], ["O", 0.0627, 0.2516, 0.6699], ["O", 0.2124, 0.564, 0.1725], ["O", 0.4541, 0.6146, 0.9993], ["O", 0.498, 0.8758, 0.6641], ["O", 0.2503, 0.7977, 0.8408], ["O", 0.8982, 0.2266, 0.5101], ["Ta", 0.2114, 0.6661, 0.7026], ["O", 0.2397, 0.3827, 0.7257], ["O", 0.4389, 0.4779, 0.1618], ["Ta", 0.4058, 0.296, 0.0006], ["O", 0.2619, 0.3569, 0.0514], ["Ta", 0.6983, 0.6851, 0.745], ["O", 0.3891, 0.8375, 0.4473], ["O", 0.7016, 0.1392, 0.4192], ["O", 0.7565, 0.1589, 0.0669], ["O", 0.3674, 0.1605, 0.9408], ["O", 0.6395, 0.2737, 0.2587], ["Ta", 0.634, 0.884, 0.9838], ["Ga", 0.4969, 0.7449, 0.3709], ["Ta", 0.895, 0.0743, 0.0435], ["Ga", 0.2088, 0.8634, 0.0926], ["O", 0.5602, 0.0286, 0.0276], ["Ga", 0.8504, 0.5458, 0.128], ["O", 0.8569, 0.6953, 0.1693], ["O", 0.7292, 0.0147, 0.7368], ["O", 0.0636, 0.1491, 0.3678], ["O", 0.5542, 0.4647, 0.3607], ["O", 0.3113, 0.018, 0.5824], ["Ga", 0.8518, 0.9853, 0.818], ["O", 0.9789, 0.4712, 0.1746], ["Ta", 0.6769, 0.5646, 0.4555], ["O", 0.7449, 0.4176, 0.4522], ["O", 0.713, 0.4905, 0.1738]]}, "run_times": ["r²SCAN and HSE06 on the channel's crystal in our DFT code (8 atoms): 8 s on 16 vCPUs (Intel Xeon).", "melt, quench and vibrations of the glass with PET-MAD, 6 runs (105 atoms): 2,636 to 2,889 s each on 4 vCPUs (AMD EPYC).", "r²SCAN relaxation of the glass in our DFT code, 6 runs (105 atoms): 192 to 932 s each on 16 vCPUs (AMD EPYC, Intel Xeon).", "levels of the glass in our DFT code, once with HSE06 and twice with dielectric-dependent PBE0, 6 runs (105 atoms): 303 to 545 s each on 16 vCPUs (AMD EPYC, Intel Xeon).", "melt and quench of the insulator on the channel with PET-MAD, 10 runs (273 atoms): 771 to 1,525 s each on 16 vCPUs (AMD EPYC, Intel Xeon).", "r²SCAN relaxation of the stack in our DFT code, 10 runs (369 atoms): 169 to 576 s each on 16 vCPUs (AMD EPYC, Intel Xeon)."]}